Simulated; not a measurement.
{"formula": "CuAlGeTe4", "space_group": "I-4", "property": "Bader charges", "method": {"name": "r²SCAN+rVV10, with Bader's analysis of the density", "program": "our DFT code", "known_error": "In our tests on over 100 crystals, our DFT code's and VASP's mean charges of an element differed by 0.01 e in the median, and by about 0.3 e at most, in perchlorates, where our DFT code's match a calculation with all the electrons."}, "notes": ["A Bader charge is not an oxidation state: in a salt it's usually smaller, and in an alloy it also counts how the atoms share the space.", "Our own script averages the atoms' charges, and gives any maximum of the density on a bond between two like atoms of a non-metal or metalloid to those atoms.", "The values leave out spin–orbit coupling.", "The remaining notes are on the crystal's structure and ground state.", "r²SCAN+rVV10 puts Cu's and Ag's filled d levels too high, so such a compound's gap is typically 0.6 to 1.1 eV too narrow, and can close.", "With spin–orbit coupling a gap in r²SCAN+rVV10 is usually too narrow, so it needn't be nearer the real one than the gap without."], "structure": {"cell": {"a": 5.917, "c": 11.634}, "sites": [["Cu", "2a", 0, 0, 0], ["Al", "2c", 0, 0.5, 0.25], ["Ge", "2b", 0, 0, 0.5], ["Te", "8g", 0.2287, 0.2659, 0.8679]], "relaxed_in": "r²SCAN+rVV10", "starting_structure": "a calculated one, made by putting other elements into a structure from the Materials Project or the Crystallography Open Database and relaxing it with the learned potential PET-OMat"}, "values": {"mean_charges_e": {"Cu": 0.21, "Al": 1.96, "Ge": 0.42, "Te": -0.65}, "mean_basin_volumes_Å3": {"Cu": 17.1, "Al": 8.7, "Ge": 20.6, "Te": 39.3}}, "ground_state": {"method": "r²SCAN+rVV10", "program": "our DFT code", "energy_above_hull_meV_per_atom": 0, "magnetic_order": "none"}, "run_times": {"this_property": ["Our DFT code, r²SCAN+rVV10 single point with Bader charges (7 atoms, 200 k-points): 42 s on 4 vCPUs (AMD EPYC)."]}}